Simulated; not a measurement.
{"formula": "RbMg(NH)(NH2)", "space_group": "Pnma", "property": "Bader charges", "method": {"name": "r²SCAN+rVV10, with Bader's analysis of the density", "program": "our DFT code", "known_error": "In our tests on over 100 crystals, our DFT code's and VASP's mean charges of an element differed by 0.01 e in the median, and by about 0.3 e at most, in perchlorates, where our DFT code's match a calculation with all the electrons."}, "notes": ["Sites are numbered by element in the order of the structure's list, and are given only where an element's atoms differ by 0.05 e or more.", "A Bader charge is not an oxidation state: in a salt it's usually smaller, and in an alloy it also counts how the atoms share the space.", "Our own script averages the atoms' charges, and gives any maximum of the density on a bond between two like atoms of a non-metal or metalloid to those atoms.", "The remaining notes are on the crystal's structure and ground state.", "The gap in r²SCAN+rVV10 is typically 20 to 30% too narrow, by our tests."], "values": {"mean_charges_e": {"Rb": 0.81, "Mg": 1.69, "N": -1.65, "H": 0.27}, "charges_of_unlike_sites_e": {"N1": -1.43, "N2": -1.88}, "mean_basin_volumes_Å3": {"Rb": 25.9, "Mg": 5.6, "N": 20.9, "H": 4.3}}, "structure": {"cell": {"a": 9.352, "b": 3.695, "c": 9.988}, "sites": [["Rb", "4c", 0.1799, 0.25, 0.1229], ["Mg", "4c", 0.4802, 0.25, 0.8938], ["N", "4c", 0.0586, 0.25, 0.8017], ["N", "4c", 0.1147, 0.25, 0.4388], ["H", "4c", 0.2225, 0.25, 0.4232], ["H", "8d", 0.1196, 0.0351, 0.8308]], "relaxed_in": "r²SCAN+rVV10", "starting_structure": "a calculated one from the Open Quantum Materials Database"}, "ground_state": {"method": "r²SCAN+rVV10", "program": "our DFT code", "energy_above_hull_meV_per_atom": 0, "magnetic_order": "none"}, "run_times": {"this_property": ["Our DFT code, r²SCAN+rVV10 single point with Bader charges (28 atoms, 126 k-points): 22 s on 16 vCPUs (AMD EPYC)."]}}